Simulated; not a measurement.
{"formula": "RbClO3", "space_group": "R3m", "property": "relaxed structure and ground state", "method": {"name": "BEEF-vdW", "program": "VASP 6.6.1", "in_general": "The crystal is relaxed with density functional theory in VASP, a plane-wave PAW code, using BEEF-vdW, a nonlocal van der Waals functional that was trained on molecules, solids and surfaces, with spin. DFT starts from a learned potential's guess (PET-MAD or PET-OMat) where that lies near the starting structure, and from the starting structure too where the guess goes far. A few collinear magnetic orders are tried wherever a moment survives, and the relaxation keeps the starting symmetry unless such an order lowers it. All this is at 0 K, for perfectly ordered crystals, without zero-point energy, spin–orbit coupling or a Hubbard U. VASP gives the energies, forces and stresses, and our own optimiser moves the atoms and the cell, with the stress corrected for the finite cutoff."}, "values": {"volume_Å3_per_atom": 19.7, "density_g_per_cm3": 2.85, "formation_energy_eV_per_atom": -0.744, "band_gap_eV": 5.44, "least_direct_gap_eV": 5.44, "magnetic_order": "none"}, "structure": {"cell": {"a": 6.209, "c": 8.851}, "sites": [["Rb", "3a", 0, 0, 0], ["Cl", "3a", 0, 0, 0.474], ["O", "9b", 0.1302, 0.8698, 0.4099]], "relaxed_in": "BEEF-vdW", "starting_structure": "a measured one from the Crystallography Open Database", "before_relaxation": {"space_group": "R3m", "cell": {"a": 6.092, "c": 8.173}, "sites": [["Rb", "3a", 0, 0, 0], ["Cl", "3a", 0, 0, 0.4668], ["O", "9b", 0.1296, 0.8704, 0.3981]]}}, "measured": ["Measured at an unlisted temperature: a = 6.092 Å and c = 8.173 Å (Brunton, Materials Research Bulletin 8, 791, 1973; COD 1524107). The relaxed volume is 12.5% larger. In the measured cell, the relaxed fractional coordinates put every atom within 0.07 Å of its measured place."], "notes_on_the_results": {"notes": ["Relaxed RbClO₃: space group R3m, 5 atoms in the primitive cell, 19.70 Å³ per atom, 2.85 g/cm³", "Neighbours: Rb has 9 O (3 at 3.15 and 6 at 3.20 Å). Cl has 3 O at 1.51 Å. O has 1 Cl at 1.51 Å and 3 Rb (1 at 3.15 and 2 at 3.20 Å).", "Formation energy: −0.744 eV per atom, from bcc Rb (space group Im-3m), Cl₂ molecules and O₂ molecules.", "Magnetism: no moments survive from a start with parallel spins.", "Band gap (BEEF-vdW): 5.44 eV, direct, at the zone-boundary point k = (0, 0, 1.5). Here k is in the reciprocal axes of the conventional cell."]}, "run_times": {"this_calculation": ["VASP, BEEF-vdW single point, 2 runs (5 atoms): 15 s (54 k-points, spin-polarised, light settings) and 28 s (200 k-points) on 16 vCPUs (Intel Xeon).", "The learned potential PET-OMat, finite-difference Hessian to precondition DFT's relaxation, 2 runs (5 atoms): 8 to 12 s each on 4 vCPUs (Intel Xeon).", "VASP, BEEF-vdW relaxation, 2 runs (5 atoms): 59 s (50 k-points, 4 steps) and 63 s (54 k-points, 6 steps) on 16 vCPUs (AMD EPYC).", "VASP, BEEF-vdW single point with band energies (5 atoms, 108 k-points, bands at 117 k-points): 40 s on 16 vCPUs (Intel Xeon).", "Together these used 56 vCPU-minutes."]}}